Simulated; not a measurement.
{"formula": "Cs2SF6", "space_group": "P-3m1", "property": "band gap", "method": {"name": "HSE06, without phonons or spin–orbit coupling, but for the values that name the coupling", "program": "dft"}, "notes": ["HSE06's band edges were sought on its k-mesh, at points where the ground state's bands lie at or near their edges, and where its own levels pointed to a narrower gap. So a place that symmetry doesn't fix is usually taken from those bands, and is only rough.", "Coordinates of k are in the reciprocal axes of the conventional cell."], "caution": "The crystal's structure or ground state is in some doubt; see the notes after the results.", "values": {"band_gap_eV": 4.96, "gap_type": "indirect", "valence_top_at": "H", "conduction_bottom_at": "Γ", "least_direct_gap_eV": 5.27, "least_direct_gap_at": "near k = (0, 0, 0.17)", "band_gap_with_spin_orbit_eV": 4.96}, "structure": {"cell": {"a": 6.17, "c": 5.035}, "sites": [["Cs", "2d", "1/3", "2/3", 0.2968], ["S", "1a", 0, 0, 0], ["F", "6i", 0.1448, 0.8552, 0.7927]], "relaxed_in": "r²SCAN", "starting_structure": "a calculated one from the Open Quantum Materials Database"}, "ground_state": {"method": "r²SCAN", "program": "dft", "energy_above_hull_meV_per_atom": 65, "band_gap_eV": 3.97, "magnetic_order": "none"}, "notes_on_the_results": {"notes": ["Spin–orbit coupling doesn't change the gap in r²SCAN on this structure, and so is taken not to change HSE06's.", "The remaining notes are on the crystal's structure and ground state.", "Another structure of this formula, one from Alexandria in space group Fm-3m, lies 7 meV per atom below the crystal."], "on_the_method": {"known_error": "In our tests on ten ionic halides to which it gave 4 to 6 eV, HSE06 was 1.1 to 2.6 eV narrower than the measured band gap."}}, "run_times": {"this_property": ["HSE06 single point with band energies (9 atoms, 36 k-points, bands at 3 k-points): 12 s on 16 vCPUs (Intel Xeon).", "r²SCAN+SOC single point with band energies (9 atoms, 80 k-points, with a search for the band edges over many further k-points): 6 s on 16 vCPUs (Intel Xeon).", "Together these used 4.8 vCPU-minutes.", "Of these, the runs added for a study of the band edges with spin–orbit coupling (methods run: r²SCAN+SOC) used 96 vCPU-seconds.", "A calculation may also rest on runs that weren't added for it."]}}